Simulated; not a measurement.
{"formula": "ZrSiP2", "space_group": "Pm", "property": "optical response and colour of a metal", "method": {"name": "r²SCAN", "program": "dft", "known_error": "In our tests on 21 metals, its reflectance near 633 nm missed the measured one by 4 percentage points in the median, but by 19 to 28 in copper, TiN and AuAl₂, and in an earlier test by 38 in VN."}, "notes": ["The spectrum is that of independent particles, without local fields or spin–orbit coupling. The free electrons' damping isn't calculated, but taken as 0.1 eV. The transitions between bands are smeared by 0.1 eV, and their lifetimes, which would smooth peaks and dips, are left out.", "A reflectance is a flat surface's at normal incidence, and the colour is that of its mirror reflection in daylight. They and ε are means over polarisations. The film is free-standing and has that mean ε, and the sunlight is AM1.5G. The sphere is far smaller than the wavelength, and a value for a range is a mean over photon energy. The dip is the lowest clear local minimum from 390 to 750 nm, and its place is only rough."], "caution": "The crystal's structure or ground state is in some doubt; see the notes after the results.", "values": {"unscreened_plasma_energy_of_free_electrons_eV": null, "polarisation_of_plasmon_and_onset": "none, as they are those of the mean ε", "lowest_plasmon_eV": null, "interband_onset_eV": null, "reflectance_percent": {"450 nm": 51, "550 nm": 48, "633 nm": 45, "650 nm": 46}, "permittivity_at_633_nm": {"ε1": 16, "ε2": 12}, "dip_in_reflectance": {"wavelength_nm": 620, "reflectance_percent": 45}, "interband_ε2": {"0.5 eV": 18, "0.75 eV": 16, "1 eV": 15, "1.25 eV": 16, "1.5 eV": 20, "2 eV": 12, "3 eV": 20, "5 eV": 17}, "colour_CIELAB": {"L*": 75, "a*": -2, "b*": -3, "C*": 4}, "sunlight_absorbed_by_an_opaque_piece_percent": 51, "daylight_through_a_10_nm_film_percent": 23, "width_of_hyperbolic_range_eV": 0.0, "absorption_of_a_small_sphere_in_water_um2_per_um3": {"400 to 700 nm": 7.5, "700 to 1350 nm": 2.3}, "mean_interband_ε2_from_800_to_2500_nm": 17}, "structure": {"cell": {"a": 3.719, "b": 3.637, "c": 5.347, "beta": 110.03}, "sites": [["Zr", "1a", 0, 0, 0], ["Si", "1b", 0.3466, 0.5, 0.4138], ["P", "1a", 0.7317, 0, 0.4144], ["P", "1b", 0.4218, 0.5, 0.8438]], "relaxed_in": "r²SCAN", "starting_structure": "a calculated one from the Alexandria database"}, "ground_state": {"method": "r²SCAN", "program": "dft", "energy_above_hull_meV_per_atom": 26, "magnetic_order": "none"}, "notes_on_the_results": {"notes": ["In this method it is a semimetal, whose few free carriers depend on how the Fermi level is smeared. Their plasma energy comes out about 0.8 eV (1.1 along b, 0.7 nearly perpendicular to the bc plane and 0.4 at 4° from c), which is too rough to count as a value, and the plasmon gets none either.", "Up to 8 eV, the mean ε₂ of the transitions between bands has local peaks of 20 at 1.5 eV, 23 at 2.6 eV and 22 at 3.5 eV. It is already over 1 at 0.3 eV, the lowest energy that is looked at, so no onset is given.", "At 633 nm, depending on the polarisation, the reflectance runs from 44 to 47%, a contrast of 3 points.", "The absorption of a small sphere of it in water has no strong, clear peak between 0.5 and 5 eV, but rises to 32 μm² per μm³ by 5 eV. The sphere's plasmon needs ε₁ near −3.5 and a small ε₂.", "From 4.00 eV to 4.84 eV, ε₁ is negative for one polarisation and positive for another, and that is the widest of several such stretches. But to count as hyperbolic it has to be larger in size than ε₂ in both, and no such range is 0.05 eV wide. Within that stretch it comes nearest at 4.48 eV, where ε is −3.4 + 16i at 6° from a and 4.1 + 17i along b.", "The remaining notes are on the crystal's structure and ground state.", "The ground state's bands, in r²SCAN, touch or overlap only slightly, and that functional can close a real gap."]}, "run_times": {"this_property": ["r²SCAN single point with independent-particle optics (4 atoms, 840 k-points, 420-point k-mesh for the optics, 40 bands, k·p interpolation between the k-points): 34 s on 4 vCPUs (AMD EPYC)."]}}